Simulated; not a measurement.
{"formula": "Rb3Y3ThTe8", "space_group": "R-3m", "property": "electric field gradients and quadrupole couplings", "method": {"name": "r²SCAN+rVV10", "program": "dft", "known_error": "In our tests on 74 crystals, 83 quadrupole couplings of various elements lay typically 10% from the measured ones, and within 25% four times in five, though small ones can be far off."}, "notes": ["The gradients are for atoms at rest. Vzz is the tensor's principal value of largest size. A coupling is the size of eQVzz/h, for the isotope's tabulated quadrupole moment Q (Stone, IAEA, INDC(NDS)-0833, 2021). A site's number counts its element's sites in the structure's order.", "Spin–orbit coupling is left out, which can move the gradients at and beside Th and Te. In our tests it moved some heavy elements' by next to nothing, and Bi's in Bi₂Se₃ by over half.", "We haven't compared a gradient at Th with measurement, so the known error doesn't cover it.", "The remaining notes are on the crystal's structure and ground state.", "The gap in r²SCAN+rVV10 is typically 20 to 30% too narrow, by our tests.", "With spin–orbit coupling a gap in r²SCAN+rVV10 is usually too narrow, so it needn't be nearer the real one than the gap without."], "structure": {"cell": {"a": 8.923, "c": 25.625}, "sites": [["Rb", "9d", 0.5, 0, 0.5], ["Y", "9e", 0.5, 0, 0], ["Th", "3a", 0, 0, 0], ["Te", "6c", 0, 0, 0.2663], ["Te", "18h", 0.1637, 0.8363, 0.5987]], "relaxed_in": "r²SCAN+rVV10", "starting_structure": "a calculated one from the Alexandria database"}, "values": {"sites": {"Rb": {"Vzz_1e21_V_per_m2": -3.11, "asymmetry": 0.5, "Vzz_axis": "along c", "isotope": "87Rb", "quadrupole_coupling_size_MHz": 10.0, "highest_NQR_line_MHz": 5.23}, "Y": {"Vzz_1e21_V_per_m2": 0.159, "asymmetry": 0.57}, "Th": {"Vzz_1e21_V_per_m2": 3.57, "asymmetry": 0.0, "isotope": "229Th", "quadrupole_coupling_size_MHz": 268, "highest_NQR_line_MHz": 80.4}, "Te1": {"Vzz_1e21_V_per_m2": 0.191, "asymmetry": 0.0}, "Te2": {"Vzz_1e21_V_per_m2": -3.67, "asymmetry": 0.03}}}, "ground_state": {"method": "r²SCAN+rVV10", "program": "dft", "energy_above_hull_meV_per_atom": 8, "magnetic_order": "none"}, "run_times": {"this_property": ["r²SCAN+rVV10 single point with electric field gradients (15 atoms, 108 k-points): 14 s on 16 vCPUs (Intel Xeon)."]}}